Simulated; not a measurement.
{"formula": "Li2Cd2TeO6", "space_group": "C2/m", "property": "refractive index and optical absorption", "method": {"name": "r²SCAN by independent particles, moved to HSE06's gap, without excitons, local fields, phonons or spin–orbit coupling", "program": "dft", "known_error": "In our tests on 54 crystals with direct gaps over 1.2 eV, it missed the refractive index measured below the gap by 3% on average, while Abbe numbers were about a quarter too high, and absorption near the edge was often only half the measured."}, "notes": ["If p, d or f levels of Te form a band edge, spin–orbit coupling mixes them, which can brighten a weak or forbidden transition, though not one that parity forbids, and can shrink the spread between polarisations.", "The onsets share the error of HSE06's gap. In our tests on 31 oxides and halides of Zn, Cd, Ga, In, Ge, Sn or Sb, HSE06's gap was nearly always narrower than the measured one, by 0.55 eV on average.", "The remaining notes are on the crystal's structure and ground state.", "The gap of an oxide of Zn, Cd, In or tetravalent Sn in r²SCAN is often half the real one."], "structure": {"cell": {"a": 5.664, "b": 9.715, "c": 5.231, "beta": 104.92}, "sites": [["Li", "4g", 0, 0.1348, 0], ["Cd", "4h", 0, 0.3372, 0.5], ["Te", "2c", 0, 0, 0.5], ["O", "4i", 0.2191, 0, 0.2714], ["O", "8j", 0.1884, 0.1447, 0.719]], "relaxed_in": "r²SCAN", "starting_structure": "a calculated one from the Alexandria database"}, "values": {"refractive_index_at_long_wavelengths": 1.84, "electronic_permittivity": 3.37, "refractive_index_at_589_nm": 1.87, "refractive_index_at_589_nm_by_polarisation": {"perpendicular to the ab plane": 1.82, "along a": 1.89, "along b": 1.9}, "birefringence_at_long_wavelengths": 0.083, "birefringence_at_589_nm": 0.089, "abbe_number": 35, "onset_of_direct_absorption_at_1_per_μm_eV": 4.23, "onset_above_band_gap_eV": 0.83, "onset_of_direct_absorption_at_10_per_μm_eV": 5.06, "direct_absorption_at_589_nm_per_μm": 0, "efficiency_of_an_ideal_solar_cell_0.5_μm_thick_by_direct_absorption_percent": 0.0}, "ground_state": {"method": "r²SCAN", "program": "dft", "energy_above_hull_meV_per_atom": 67, "magnetic_order": "none"}, "notes_on_the_results": {"notes": ["Every transition is moved up by 1.08 eV, which makes the least direct gap 3.68 eV, as in HSE06. The band gap in HSE06 is 3.40 eV, and without phonons nothing is absorbed between the two.", "The transition across r²SCAN's least direct gap, at Γ, is forbidden or nearly so: its Kane energy 2|p|²/m is under 0.01 eV. The first transition at that point whose mean Kane energy is 1 eV or more lies 0.99 eV higher.", "Direct absorption that is under 1 per μm, but can still matter in a thick piece, begins at the least direct gap of 3.68 eV.", "Some polarisation reaches 1 per μm at 4.16 eV, and at 4.68 eV all of them do, a spread of 0.52 eV. The first polarisation lies along b and the last at 35° from a, 90° apart.", "Up to 11 eV, the mean ε₂, smoothed by 0.1 eV, has peaks of 2.1 at 7.2 eV, 3.6 at 9.5 eV and 3.8 at 10.1 eV."]}, "run_times": {"this_property": ["HSE06 single point with band energies (11 atoms, 80 k-points, bands at 5 k-points): 26 s on 16 vCPUs (Intel Xeon).", "r²SCAN single point with independent-particle optics (11 atoms, 150 k-points, 81 bands, k·p interpolation between the k-points): 45 s on 4 vCPUs (Intel Xeon).", "r²SCAN single point with independent-particle optics (11 atoms, 150 k-points, 1 k-point for the optics, 18 empty bands): 18 s on 4 vCPUs (Intel Xeon).", "Together these used 11 vCPU-minutes."]}}